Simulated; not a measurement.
{"formula": "Be3Mn4Ge3O12Se", "space_group": "P-43n", "property": "altermagnetism and spin splitting", "method": {"name": "r²SCAN+U (U = 1.7 eV on Mn)", "program": "dft", "known_error": "Its classing of a given order agreed with a second analysis for all 137 antiferromagnets in our tests, and r²SCAN overstated the largest splitting by 40% in the one metal that we set against photoemission (Yang et al., arXiv:2405.12575)."}, "notes": ["These values belong to the calculated collinear order, which may well not be the real one, and another order would have others.", "The remaining notes are on the crystal's structure and ground state.", "In our tests on oxides, the gap in r²SCAN with a U missed measured ones by 0.5 eV on average, and was about as often too wide as too narrow.", "r²SCAN+U can choose the wrong magnetic order, or give one to a crystal that really has none."], "structure": {"cell": {"a": 8.516}, "sites": [["Be", "6c", 0.25, 0.5, 0], ["Mn", "8e", 0.1738, 0.1738, 0.1738], ["Ge", "6d", 0.25, 0, 0.5], ["O", "24i", 0.0882, 0.3533, 0.6361], ["Se", "2a", 0, 0, 0]], "relaxed_in": "r²SCAN+U (U = 1.7 eV on Mn)", "starting_structure": "a calculated one from the Materials Project"}, "values": {"is_altermagnet": true, "largest_spin_moment_within_a_sphere_μB": 4.1, "wave_type": "g", "mean_splitting_in_the_top_1_eV_of_filled_states_eV": 0.001, "mean_splitting_in_the_bottom_1_eV_of_empty_states_eV": 0.0, "largest_splitting_in_those_filled_states_eV": 0.008, "is_clearly_below_other_sorts_of_order": false, "best_other_order_less_best_altermagnet_meV_per_magnetic_atom": null}, "ground_state": {"method": "r²SCAN+U", "program": "dft", "energy_above_hull_meV_per_atom": 0, "magnetic_order": "antiferromagnetic"}, "notes_on_the_results": {"notes": ["In the calculated order, spins are opposed in 2/3 of the Mn–Mn pairs at 4.19 Å and in 1/3 at 4.64 Å. The real crystal's pattern can be another.", "It is an altermagnet, of g-wave type. No translation or inversion takes one spin's atoms to the other's, but a twofold rotation does. So the two spins' bands are split, with a sign that changes across four surfaces through Γ. Of the orders that were searched, the best that isn't an altermagnet came out no higher than it. That compares the best order of each sort on the structure and k-points of the search's rougher runs, and so leaves out what each gains by relaxing. An order that alternates from cell to cell is no altermagnet. For each of the 5 distinct ways to double the cell, the one that is most like this order was also run, with no atom moved from this order's own relaxed structure. The lowest of those, which alternates across the (111) planes, lies within 0.5 meV per Mn of it, which is too close to rank.", "The splittings leave out spin–orbit coupling, and are between each band and the same band of the other spin at its k-point. A mean splitting is over a mesh of 251 k-points that is skewed to keep off the planes where symmetry allows no splitting. The largest splitting found in the top 1 eV of the filled states is 0.008 eV, between −0.84 and −0.83 eV from the valence top, at a point near k = (0.38, 0.27, 0.07). Bands are paired in order of energy, which understates a splitting where they cross. Here k is in the reciprocal axes of the conventional cell."]}, "run_times": {"this_property": ["r²SCAN+U single point with band energies (46 atoms, 54 k-points, bands at 125 k-points, spin-polarised): 5.3 min on 16 vCPUs (Intel Xeon).", "r²SCAN+U single point, 6 runs (spin-polarised): from 31 s (46 atoms, 32 k-points) to 3.1 min (92 atoms, 16 k-points) on 16 vCPUs, summing to 9.2 min.", "Together these used 3.9 vCPU-hours."]}}